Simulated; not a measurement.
{"formula": "Bi2NiPtO6", "space_group": "R3", "property": "lattice thermal conductivity", "of": {"temperature_K": 600}, "method": {"name": "the phonons' Boltzmann equation with three-phonon, four-phonon and isotope scattering but none by spins, and wave-like tunnelling between branches, on forces from r²SCAN+U", "program": "The DFT code, phono3py 4.13 and FourPhonon 1.3, with our own scripts for the force constants", "known_error": "In our test of r²SCAN near 300 K on 7 crystals with such strongly damped phonons, it was typically a factor of 1.4 from the measured value, and mostly too low. None of those was a metal or a magnet, or held hydrogen."}, "notes": ["Ni and Pt are ordered here on sites with like surroundings, over which a real sample may mix them at random. The conductivity is the ordered model's. Scattering by disorder is left out, so the disordered alloy's may be several times lower, above all where it mixes unlike masses.", "The conductivity is a mean over directions, for the perfect lattice as it is at 0 K, whether or not that survives to this temperature.", "The force constants were fitted to the forces in 70 randomly displaced supercells, with Born charges found by perturbation theory with PBEsol+U, on the crystal as relaxed in that, with a U of 6.2 eV on Ni.", "The strongest bonds set the cubic forces' share, which says little of a loosely held atom.", "The carriers' medians are weighted by the heat that each mode carries, and that of the free path needn't be the product of the other two. These medians follow whichever modes still carry the heat, so more scattering can raise them.", "Branches are counted from the lowest at each wavevector.", "The phonons' mesh has 1,215 wavevectors, and a listed mode's share of the heat is that of all its equivalent wavevectors together. The modes nearest Γ also stand for the longer waves that the mesh misses, so their shares, and those of the lowest frequencies, depend on the mesh.", "Tunnelling between branches is in the conductivity, and is left out of the shares of the heat and of the medians.", "An element's sites are numbered in the order in which the structure lists them.", "The heat capacity and the diffusivity too are the vibrations' alone.", "Wavevectors q are in the reciprocal axes of the conventional cell.", "The vibrations are calculated without spin–orbit coupling, which can shift them with such heavy atoms.", "The remaining notes are on the crystal's structure and ground state.", "In our tests on oxides of divalent Mn or Ni, the gap in r²SCAN with a U was mostly too narrow, by up to 1.8 eV.", "r²SCAN+U can choose the wrong magnetic order, or give one to a crystal that really has none."], "caution": "Some of these results are doubtful; see the notes after them.", "structure": {"cell": {"a": 5.645, "c": 13.647}, "sites": [["Bi", "3a", 0, 0, 0], ["Bi", "3a", 0, 0, 0.4953], ["Ni", "3a", 0, 0, 0.2259], ["Pt", "3a", 0, 0, 0.7185], ["O", "9b", 0.097, 0.3536, 0.791], ["O", "9b", 0.0997, 0.7386, 0.2922]], "relaxed_in": "r²SCAN+U (U = 2.4 eV on Ni)", "starting_structure": "a calculated one from the Alexandria database"}, "values": {"conductivity_W_per_m_K": 2.5, "conductivity_by_axis_W_per_m_K": {"a": 2.4, "b": 2.4, "c": 2.7}, "isotopically_pure_conductivity_W_per_m_K": 2.5, "conductivity_in_100_nm_grains_W_per_m_K": 1.9, "conductivity_by_axis_within_one_100_nm_grain_W_per_m_K": {"a": 1.9, "b": 1.9, "c": 1.9}, "frequency_below_which_heat_is_carried_in_100_nm_grains_cm-1": {"50%": 47, "90%": 127}, "percent_of_heat_by_the_lowest_three_branches_in_100_nm_grains": 85, "lattice_thermal_diffusivity_mm2_per_s": 0.81, "isochoric_heat_capacity_MJ_per_m3_K": 3.12, "heat_carriers": {"median_free_path_nm": 26, "median_speed_km_per_s": 2.2, "median_lifetime_ps": 11, "percent_of_heat_capacity_that_carries_half_the_heat": 0.44}, "frequency_below_which_heat_is_carried_cm-1": {"50%": 40, "90%": 86}, "percent_of_heat_by_frequency_cm-1": {"0 to 20": 17, "20 to 40": 32, "40 to 60": 29, "60 to 80": 11, "80 to 100": 3, "100 to 120": 1, "120 to 140": 1, "140 to 160": 1, "160 to 180": 1, "over 180": 5}, "percent_of_heat_by_branch": {"1": 32, "2": 26, "3": 30, "4": 1, "5": 1, "6": 2, "7 to 30": 7}, "modes_that_carry_the_most_heat": [{"branch": 3, "at": "q = (0, 0, 1/5)", "equivalent_wavevectors": 2, "frequency_cm-1": 20, "speed_km_per_s": 4.0, "lifetime_ps": 130, "percent_of_heat": 7.0}, {"branch": 3, "at": "q = (1/9, 0, 0)", "equivalent_wavevectors": 6, "frequency_cm-1": 36, "speed_km_per_s": 4.6, "lifetime_ps": 16, "percent_of_heat": 5.7}, {"branch": 2, "at": "q = (0, 1/9, 1/5)", "equivalent_wavevectors": 6, "frequency_cm-1": 21, "speed_km_per_s": 2.2, "lifetime_ps": 48, "percent_of_heat": 3.3}, {"branch": 1, "at": "q = (0, 1/9, 1/5)", "equivalent_wavevectors": 6, "frequency_cm-1": 19, "speed_km_per_s": 2.2, "lifetime_ps": 48, "percent_of_heat": 3.0}, {"branch": 3, "at": "q = (1/9, 0, 1/5)", "equivalent_wavevectors": 6, "frequency_cm-1": 40, "speed_km_per_s": 4.3, "lifetime_ps": 12, "percent_of_heat": 2.9}, {"branch": 1, "at": "q = (1/9, 0, 0)", "equivalent_wavevectors": 6, "frequency_cm-1": 16, "speed_km_per_s": 2.2, "lifetime_ps": 35, "percent_of_heat": 2.8}, {"branch": 3, "at": "q = (0, 1/9, 1/5)", "equivalent_wavevectors": 6, "frequency_cm-1": 42, "speed_km_per_s": 4.4, "lifetime_ps": 10, "percent_of_heat": 2.7}, {"branch": 2, "at": "q = (1/9, 0, 0)", "equivalent_wavevectors": 6, "frequency_cm-1": 20, "speed_km_per_s": 2.5, "lifetime_ps": 25, "percent_of_heat": 2.6}], "heat_capacity_weighted_anharmonic_linewidth_percent_of_frequency": 7.5, "cubic_forces_at_classical_thermal_displacements_percent_of_harmonic": 22, "four_phonon_percent_of_heat_carrying_phonons_scattering": 10, "tunnelling_percent_of_conductivity": 21}, "ground_state": {"method": "r²SCAN+U", "program": "dft", "energy_above_hull_meV_per_atom": 49, "magnetic_order": "antiferromagnetic"}, "notes_on_the_results": {"notes": ["The forces are those of the antiferromagnetic state that was calculated, at 0 K. Its spins then have less symmetry than the crystal, so the fit averages the force constants over their domains, and misses the harmonic forces by 0.9%. Heat that the spins carry is left out, and so is their scattering of phonons. That scattering would lower the lattice's part, above all where the spins are disordered. In our test at 300 K, MnF₂, MnO and MnTe, and NiO and Fe₂O₃ with a U, came out at 0.7 to 1.4 times their measured conductivities, but Cr₂O₃ at 3.4 times.", "The conductivity would be 9% higher without four-phonon scattering, and unchanged in the relaxation-time approximation.", "Our own correction for the longest sound waves, which phono3py's mesh samples poorly, gives 11% of the conductivity.", "The grains' walls are taken to scatter every phonon. The conductivity in grains includes 0.54 W/(m K) of tunnelling, which was calculated again with the walls' scattering added to the modes' widths. The values by axis within one grain include tunnelling.", "Tunnelling isn't calculated again for the mean values without four-phonon scattering and with one isotope of each element, but is held at 0.54 W/(m K).", "By the fitted force constants, the lowest optical mode at Γ is 84 cm⁻¹, moving the atoms mostly perpendicular to c, with 77% of its kinetic energy on Bi (53% on Bi2 and 24% on Bi1) and 12% on Pt; and the lowest mode of the waves that double the cell, at q = (1/2, 0, 1/2), is 61 cm⁻¹, with 59% of its kinetic energy on Bi (39% on Bi2 and 20% on Bi1), 26% on Pt and 14% on O. A mode can be low because its atoms are heavy, so these shares needn't show which atom is held most loosely.", "At 600 K its phonons are strongly damped. Heat then also shifts their frequencies, which is left out, and can change the value by a third or more.", "A separate calculation of its harmonic spectrum, by frozen waves, found no imaginary mode at its own wavevectors."]}, "run_times": {"this_property": ["Drawing of randomly displaced supercells: 2 s on 4 vCPUs (AMD EPYC).", "r²SCAN+U single point, 74 runs (spin-polarised): from 21 s (60 atoms, 2×2×2 k-mesh) to 5.6 min (100 atoms, 18 k-points) on 16 vCPUs, summing to 1.7 h.", "PBEsol+U single point (20 atoms, 32 k-points, spin-polarised): 25 s on 4 vCPUs (Intel Xeon).", "PBEsol+U single point (20 atoms, 168 k-points, spin-polarised): 48 s on 16 vCPUs (Intel Xeon).", "PBEsol+U relaxation (20 atoms, 32 k-points, spin-polarised, 6 steps): 20 s on 16 vCPUs (Intel Xeon).", "PBEsol+U single point with band energies, 2 runs (20 atoms, 168 k-points, spin-polarised): 53 s (bands at 37 k-points) and 78 s (bands at 134 k-points) on 16 vCPUs (Intel Xeon).", "PBEsol+U DFPT permittivity and Born charges with their ground state (20 atoms, 108 k-points, further k-points of its own for the field's response, spin-polarised): 3.3 min on 16 vCPUs (AMD EPYC).", "phono3py and FourPhonon, phonon Boltzmann transport with three-phonon scattering and randomly sampled four-phonon processes, after a fit of force constants to given forces (10 atoms, 1,215 three-phonon q-points): 4.3 min on 16 vCPUs (AMD EPYC).", "Together these used 30 vCPU-hours."]}}